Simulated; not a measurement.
{"formula": "MnSc2TeO8", "space_group": "Cmmm", "property": "quasiparticle band gap", "method": {"name": "G₀W₀ from r²SCAN, without phonons or spin–orbit coupling, but for the values that name the coupling", "program": "VASP 6.6.1", "known_error": "In our tests on 16 magnetic insulators of 3d metals, G₀W₀ from r²SCAN missed the measured gap, mostly an optical one, by 0.35 eV on average and by 1.1 at worst, and was usually too narrow."}, "notes": ["The d orbitals of Mn are filled as in the ground state, but neither r²SCAN nor G₀W₀ has a U.", "Whether the gap is direct is judged in the zone of the magnetic cell, which is twice as large as the crystal's primitive cell and folds its bands.", "Excitations within a partly filled d shell can absorb light far below this gap.", "VASP gives the quasiparticle levels, in the ground state's magnetic order, and our own scripts extrapolate them in k-points and basis and interpolate them between k-points.", "The remaining notes are on the crystal's structure and ground state.", "r²SCAN+U can choose the wrong magnetic order, or give one to a crystal that really has none."], "values": {"band_gap_eV": 2.72, "gap_type": "indirect", "least_direct_gap_eV": 2.94, "numerical_error_eV": 0.18, "band_gap_with_spin_orbit_eV": 2.72, "band_gap_in_r²SCAN_eV": 1.3, "quasiparticle_weight_at_valence_top": 0.71, "quasiparticle_weight_at_conduction_bottom": 0.71}, "structure": {"cell": {"a": 6.496, "b": 6.805, "c": 6.109}, "sites": [["Mn", "2a", 0, 0, 0], ["Sc", "4l", 0, 0.5, 0.2407], ["Te", "2d", 0, 0, 0.5], ["O", "4g", 0.2872, 0, 0], ["O", "4h", 0.2918, 0, 0.5], ["O", "8n", 0, 0.1818, 0.2528]], "relaxed_in": "r²SCAN+U (U = 1.7 eV on Mn)", "starting_structure": "a calculated one from the Alexandria database"}, "ground_state": {"method": "r²SCAN+U", "program": "our DFT code", "energy_above_hull_meV_per_atom": 66, "band_gap_eV": 1.13, "band_gap_with_spin_orbit_eV": 1.13, "magnetic_order": "antiferromagnetic"}, "notes_on_the_results": {"notes": ["By their charge within the atoms' spheres, at the nearest k-points that were calculated, the states at the top are 57% O p and 22% Mn d, and those at the bottom 57% Mn d and 22% O p. In these runs r²SCAN's own gap is 1.30 eV, and these two states lie 1.50 eV apart in it. The electrons' permittivity ε∞, in the RPA on r²SCAN's orbitals, is 4.9 on the finest mesh. The quasiparticles' weights Z are 0.71 at the top and 0.71 at the bottom.", "Convergence: meshes of 8 and 12 k-points, with the screening and the empty bands cut off at 100 eV, put the two edge states 2.86 eV apart. Extrapolating the mesh changes that by +0.01 eV, and extrapolating the basis by −0.15 eV. These steps are numerical, and only their sum is G₀W₀'s gap. The basis's effect was found on a coarse mesh, in the chemical cell with parallel spins, with cutoffs of up to 390 eV, and carried to these states by a fit on their orbitals. The gap's numerical error is about ±0.18 eV, mostly from the basis.", "With spin–orbit coupling and the spins along c, the gap is 2.72 eV. The shifts are those of like states in PBEsol+U, at the edges' k-points and others near them in energy. They are found in a fixed potential, so any reordering of the d orbitals is left out. Self-consistent r²SCAN+U was tried first, but didn't finish, or didn't reach this state or find its like levels."]}, "run_times": {"this_property": ["Our DFT code, r²SCAN+U single point with band energies (24 atoms, 144 k-points, bands at 4 k-points, spin-polarised): 27 s on 16 vCPUs (Intel Xeon)."]}}